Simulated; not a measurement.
{"formula": "Hf4CoNiP2", "space_group": "Pm", "property": "electric field gradients and quadrupole couplings", "method": {"name": "r²SCAN", "program": "our DFT code", "known_error": "In our tests on 74 crystals, none a known magnet or with a U, 83 quadrupole couplings lay typically 10% from the measured ones, but small ones can be far off, and in four salts with nearly degenerate d orbitals Fe's Mössbauer splittings were mostly 1.6 to 3 times too large."}, "notes": ["The gradients are for atoms at rest. Vzz is the tensor's principal value of largest size. A coupling is the size of eQVzz/h, for the isotope's tabulated quadrupole moment Q (Stone, IAEA, INDC(NDS)-0833, 2021). A site's number counts its element's sites in the structure's order.", "Spin–orbit coupling is left out, which can move the gradients at and beside Hf. In our tests it moved some heavy elements' by next to nothing, and Bi's in Bi₂Se₃ by over half.", "The gradient at Ni is less sure than the known error says. In our repeats of gradients over 0.3 × 10²¹ V/m² that passed our other checks, our DFT code's and VASP's sizes differed by over a quarter at 17 of 48 sites of Ni and 12 of 44 of Ir, against 4% of all others.", "The gradients are those of the magnetic state, whose order, uneven filling of the orbitals or slight distortion can give a site a gradient or an asymmetry that the structure's symmetry forbids. Where it makes a site's atoms differ, the largest is given. An NQR line leaves out the hyperfine field of that order, which would split it.", "The remaining notes are on the crystal's structure and ground state.", "r²SCAN puts the magnetic metals Cr, Fe and Co too low in energy beside many of their compounds, so one that has been made can seem unstable, most of all where that element is among its competing phases."], "caution": "The crystal's structure or ground state is in some doubt; see the notes after the results.", "values": {"sites": {"Hf1": {"Vzz_1e21_V_per_m2": -13.6, "asymmetry": 0.41, "isotope": "177Hf", "quadrupole_coupling_size_MHz": 1111, "highest_NQR_line_MHz": 234}, "Hf2": {"Vzz_1e21_V_per_m2": -5.69, "asymmetry": 0.78, "isotope": "177Hf", "quadrupole_coupling_size_MHz": 464, "highest_NQR_line_MHz": 92.9}, "Hf3": {"Vzz_1e21_V_per_m2": 6.38, "asymmetry": 0.78, "isotope": "177Hf", "quadrupole_coupling_size_MHz": 520, "highest_NQR_line_MHz": 104}, "Hf4": {"Vzz_1e21_V_per_m2": -6.35, "asymmetry": 0.7, "isotope": "177Hf", "quadrupole_coupling_size_MHz": 518, "highest_NQR_line_MHz": 105}, "Co": {"Vzz_1e21_V_per_m2": -2.7, "asymmetry": 0.44, "Vzz_axis": "at 85° to its shortest bond (to P)", "isotope": "59Co", "quadrupole_coupling_size_MHz": 27.4, "highest_NQR_line_MHz": 5.75}, "Ni": {"Vzz_1e21_V_per_m2": -2.76, "asymmetry": 0.78, "isotope": "61Ni", "quadrupole_coupling_size_MHz": 10.8, "highest_NQR_line_MHz": 5.93}, "P1": {"Vzz_1e21_V_per_m2": 0.84, "asymmetry": 0.35}, "P2": {"Vzz_1e21_V_per_m2": 0.8, "asymmetry": 0.48}}}, "structure": {"cell": {"a": 5.156, "b": 3.575, "c": 7.394, "beta": 109.28}, "sites": [["Hf", "1a", 0, 0, 0], ["Hf", "1a", 0.4876, 0, 0.4969], ["Hf", "1b", 0.0687, 0.5, 0.6513], ["Hf", "1b", 0.5526, 0.5, 0.1363], ["Co", "1a", 0.4172, 0, 0.8663], ["Ni", "1b", 0.1333, 0.5, 0.2827], ["P", "1a", 0.9171, 0, 0.3621], ["P", "1b", 0.6375, 0.5, 0.782]], "relaxed_in": "r²SCAN", "starting_structure": "a calculated one from the Open Quantum Materials Database"}, "ground_state": {"method": "r²SCAN", "program": "our DFT code", "energy_above_hull_meV_per_atom": 8, "magnetic_order": "antiferromagnetic"}, "notes_on_the_results": {"notes": ["By Löwdin's projections, Co's d orbitals hold 7.88 electrons, and dxy + dx²−y² − (dxz + dyz)/2 − dz² is −0.04, with z along the axis of Vzz. These counts move charge from anions to cations, so they compare only between sites with like neighbours, and to about 0.03 electron. A positive imbalance makes Vzz more positive, but uneven p orbitals, which aren't counted, often outweigh it.", "At Hf1, Hf2, Hf3, Hf4, Ni, P1 and P2, a coarser mesh of k-points may change the gradient by up to a quarter, or by 0.04 × 10²¹ V/m² where it is small.", "The remaining notes are on the crystal's structure and ground state.", "DFT often gives a metal weak moments that the real one lacks, so this one's may not be real."]}, "run_times": {"this_property": ["Our DFT code, r²SCAN single point with electric field gradients, 2 runs (16 atoms, spin-polarised): 2.5 min (384 k-points) and 4.1 min (800 k-points) on 16 vCPUs (AMD EPYC).", "Our DFT code, r²SCAN single point (16 atoms, 384 k-points, spin-polarised): 2.9 min on 16 vCPUs (AMD EPYC).", "Together these used 2.5 vCPU-hours."]}}